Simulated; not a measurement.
{"formula": "Pt5CuZn6", "space_group": "Cmmm", "property": "relaxed structure and formation energy", "method": {"name": "r²SCAN", "program": "our DFT code", "known_error": "On alloys and other crystals with few anions or none in our tests, it missed measured formation enthalpies by 0.05 eV per atom and volumes by 1.5% on average. Its competing phases and elements may have used any of our builds. Put on one zero, their energies agreed within 0.13 meV per atom in nine of ten, but about one magnetic run in fifty ended in another state."}, "notes": ["A learned potential took the relaxation's first steps, and DFT finished it. No distortion of lower symmetry was looked for, except any that an order of spins or orbitals brings, so the crystal may be unstable against one.", "The values with spin–orbit coupling rest on a further run, with no atom moved. All the others leave it out. In our tests on six compounds, our DFT code and VASP differed by 0.01 eV per atom on average in the coupling's effect on the formation energy.", "The hull is built from a list of measured and predicted phases of these elements, in the same method. Most of those were relaxed by a learned potential and then loosely by DFT, which in a few left the potential's cell as it was.", "In our tests the cohesive energies of 22 transition metals missed by 0.4 eV per atom on average, and a compound carries its elements' errors in proportion.", "The states at the Fermi level are averaged over about 0.1 eV.", "A label such as Pt1 counts that element's sites, in the structure's order.", "The formation energy is relative to fcc Pt, fcc Cu and hcp Zn."], "values": {"formation_energy_eV_per_atom": -0.549, "energy_above_hull_meV_per_atom": 6, "cohesive_energy_eV_per_atom": 3.98, "band_gap_eV": 0.0, "states_at_fermi_level_per_eV_per_atom": 0.23, "unenhanced_sommerfeld_coefficient_mJ_per_K2_per_mol_of_atoms": 0.53, "density_g_per_cm3": 14.21, "volume_Å3_per_atom": 13.94, "magnetic_order": "none", "formation_energy_with_spin_orbit_eV_per_atom": -0.521, "band_gap_with_spin_orbit_eV": 0.0, "states_at_fermi_level_with_spin_orbit_per_eV_per_atom": 0.23, "dimensions_of_bonding": 3, "is_polar": false, "nearest_neighbours_Å": {"Pt–Zn": 2.61, "Cu–Zn": 2.66}, "neighbours": {"Pt1": "8 Zn (4 at 2.65 and 4 at 2.67 Å) and 4 Pt at 2.81 Å [cuboctahedron]", "Pt2": "8 Zn (2 at 2.65 and 6 at 2.66 Å) and 4 Pt at 2.81 Å [cuboctahedron]", "Pt3": "8 Zn (2 at 2.61, 4 at 2.65 and 2 at 2.70 Å), 2 Cu at 2.76 Å and 2 Pt at 2.92 Å [cuboctahedron]", "Cu": "8 Zn at 2.66 Å and 4 Pt at 2.76 Å [cuboctahedron]", "Zn1": "6 Pt (2 at 2.61 and 4 at 2.65 Å), 2 Cu at 2.66 Å and 4 Zn at 2.82 Å [cuboctahedron]", "Zn2": "7 Pt at 2.65 to 2.70 Å, 1 Cu at 2.66 Å and 4 Zn (2 at 2.81 and 2 at 2.82 Å) [cuboctahedron]"}, "shortest_distances_of_other_pairs_Å": {"Cu–Cu": 3.97}, "lowest_mixture_of_other_formulas": [{"formula": "PtZn", "space_group": "P4/mmm", "share_of_atoms": 0.667, "formation_energy_eV_per_atom": -0.632, "structure_is_from": "the Materials Project"}, {"formula": "PtCuZn2", "space_group": "I4/mmm", "share_of_atoms": 0.333, "formation_energy_eV_per_atom": -0.401, "structure_is_from": "Alexandria"}], "energy_above_that_mixture_meV_per_atom": 6}, "structure": {"cell": {"a": 3.973, "b": 11.946, "c": 7.048}, "sites": [["Pt", "2a", 0, 0, 0], ["Pt", "4i", 0, 0.3335, 0], ["Pt", "4j", 0, 0.3395, 0.5], ["Cu", "2d", 0, 0, 0.5], ["Zn", "4l", 0, 0.5, 0.249], ["Zn", "8n", 0, 0.167, 0.2513]], "relaxed_in": "r²SCAN", "before_relaxation": {"source": "a calculated one from the Alexandria database", "space_group": "Cmmm", "cell": {"a": 4.021, "b": 12.08, "c": 7.149}, "sites": [["Pt", "2a", 0, 0, 0], ["Pt", "4i", 0, 0.3335, 0], ["Pt", "4j", 0, 0.3394, 0.5], ["Cu", "2d", 0, 0, 0.5], ["Zn", "4l", 0, 0.5, 0.2488], ["Zn", "8n", 0, 0.1672, 0.2513]]}}, "notes_on_the_results": {"notes": ["Another structure of this formula, one built by analogy with a form of Mg₆Pt₅Cu, in space group P2/m, lies 6 meV per atom below the crystal. That structure has a formation energy of −0.555 eV per atom and 14.0 Å³ per atom, and is listed with 12 atoms in its primitive cell. On its own mesh of k-points, that structure's gap is zero in r²SCAN.", "The relaxed crystal is itself among the listed phases, one from Alexandria.", "No lower state came from starting with parallel spins."]}, "run_times": {"relaxation_and_ground_state": ["The learned potential PET-MAD, first guess at the structure, which DFT may not use (12 atoms): 11 s on 4 vCPUs (AMD EPYC).", "Our DFT code, r²SCAN single point, 5 runs (12 atoms): from 14 s (225 k-points, light settings) to 33 s (540 k-points) on 4 vCPUs, summing to 1.8 min.", "Our DFT code, r²SCAN relaxation, 2 runs (12 atoms): 9 s (540 k-points, 4 steps) and 11 s (216 k-points, 5 steps) on 16 vCPUs.", "Our DFT code, r²SCAN single point with band energies (12 atoms, 300 k-points, bands at 244 k-points): 20 s on 16 vCPUs (AMD EPYC).", "Our DFT code, r²SCAN single point with density of states (12 atoms, 108 k-points, 864-point k-mesh for the density of states): 12 s on 16 vCPUs (AMD EPYC).", "Our DFT code, r²SCAN+SOC single point with density of states (12 atoms, 108 k-points, 864-point k-mesh for the density of states): 35 s on 16 vCPUs (AMD EPYC).", "Together these used 31 vCPU-minutes."]}}